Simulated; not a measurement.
{"formula": "TbFe3(BO3)4", "space_group": "R32", "property": "electric field gradients and quadrupole couplings", "method": {"name": "r²SCAN+U (U = 2.5 eV on Fe)", "program": "our DFT code", "known_error": "In our tests on 74 crystals, none a known magnet or with a U, 83 quadrupole couplings lay typically 10% from the measured ones, but small ones can be far off, and in four salts with nearly degenerate d orbitals Fe's Mössbauer splittings were mostly 1.6 to 3 times too large."}, "notes": ["The gradients are for atoms at rest. Vzz is the tensor's principal value of largest size. A coupling is the size of eQVzz/h, for the isotope's tabulated quadrupole moment Q (Stone, IAEA, INDC(NDS)-0833, 2021). A site's number counts its element's sites in the structure's order.", "The gradients are those of the magnetic state, whose order, uneven filling of the orbitals or slight distortion can give a site a gradient or an asymmetry that the structure's symmetry forbids. Where it makes a site's atoms differ, the largest is given. An NQR line leaves out the hyperfine field of that order, which would split it.", "Any hyperfine field from the 4f moments of Tb is left out.", "The remaining notes are on the crystal's structure and ground state.", "Tb is calculated as trivalent, with its 4f electrons held in the core, so their moment and levels are left out. Its PAW file is pslibrary's, regenerated with an added f projector that was set by agreement with VASP.", "Tb's filled 4f level can really lie above the anions' bands, and narrow the gap greatly.", "In our tests on oxides, the gap in r²SCAN with a U missed measured ones by 0.5 eV on average, and was about as often too wide as too narrow.", "r²SCAN+U can choose the wrong magnetic order, or give one to a crystal that really has none."], "caution": "Some of these results are doubtful; see the notes after them.", "values": {"sites": {"Tb": {"Vzz_1e21_V_per_m2": null}, "Fe": {"Vzz_1e21_V_per_m2": -1.75, "asymmetry": 0.23}, "B1": {"Vzz_1e21_V_per_m2": 2.83, "asymmetry": 0.0, "Vzz_axis": "along c", "isotope": "11B", "quadrupole_coupling_size_MHz": 2.78, "highest_NQR_line_MHz": 1.39}, "B2": {"Vzz_1e21_V_per_m2": 2.76, "asymmetry": 0.04, "Vzz_axis": "at 88° to its shortest bond (to O)", "isotope": "11B", "quadrupole_coupling_size_MHz": 2.71, "highest_NQR_line_MHz": 1.36}, "O1": {"Vzz_1e21_V_per_m2": -7.31, "asymmetry": 0.47, "isotope": "17O", "quadrupole_coupling_size_MHz": 4.53, "highest_NQR_line_MHz": 1.31}, "O2": {"Vzz_1e21_V_per_m2": -5.89, "asymmetry": 0.66, "isotope": "17O", "quadrupole_coupling_size_MHz": 3.65, "highest_NQR_line_MHz": 1.02}, "O3": {"Vzz_1e21_V_per_m2": -6.19, "asymmetry": 0.84, "isotope": "17O", "quadrupole_coupling_size_MHz": 3.83, "highest_NQR_line_MHz": 1.04}}}, "structure": {"cell": {"a": 9.56, "c": 7.58}, "sites": [["Tb", "3a", 0, 0, 0], ["Fe", "9d", 0.4518, 0, 0], ["B", "3b", 0, 0, 0.5], ["B", "9e", 0.5504, 0, 0.5], ["O", "9e", 0.1438, 0, 0.5], ["O", "9e", 0.4069, 0, 0.5], ["O", "18f", 0.0231, 0.8133, 0.1812]], "relaxed_in": "r²SCAN+U (U = 2.5 eV on Fe)", "starting_structure": "a calculated one from the Materials Project"}, "ground_state": {"method": "r²SCAN+U", "program": "our DFT code", "energy_above_hull_meV_per_atom": 19, "magnetic_order_without_4f_moments": "antiferromagnetic"}, "notes_on_the_results": {"notes": ["In 10²¹ V/m², Vzz comes out as −9.59 (asymmetry 0.00) at Tb. That isn't given as a value, since the 4f electrons are frozen as a round shell, which leaves out their own gradient.", "By Löwdin's projections, B1's p orbital along the axis of Vzz holds 0.51 electrons, and the two across it 0.63 each on average; B2's p orbital along the axis of Vzz holds 0.52 electrons, and the two across it 0.64 each on average. These counts move charge from anions to cations, so they compare only between sites with like neighbours, and to about 0.03 electron. In our tests an imbalance of under 0.2 electron followed the gradient poorly.", "Where the asymmetry is near 1, Vzz's sign and axis say little."]}, "run_times": {"this_property": ["Our DFT code, r²SCAN+U single point with electric field gradients (40 atoms, 108 k-points, spin-polarised): 26 s on 16 vCPUs (AMD EPYC).", "Our DFT code, r²SCAN+U single point (40 atoms, 108 k-points, spin-polarised): 31 s on 16 vCPUs (AMD EPYC).", "Together these used 15 vCPU-minutes."]}}